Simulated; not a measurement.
{"formula": "Y2WO6", "space_group": "P2/c", "property": "Seebeck coefficient against doping and temperature", "of": {"carriers": "holes"}, "method": {"name": "Boltzmann equation at a constant relaxation time, on r²SCAN's bands with spin–orbit coupling", "program": "The DFT code and BoltzTraP2 26.3.1", "known_error": "In our only tests with gaps over 1 eV in r²SCAN, on three oxides and TiCoSb, whose gaps reach 2.2 eV, it fell short of all 14 measured coefficients, typically by a third. Our checks add no k-points between the lines that a note describes, so a value can occasionally be off by several times what they show, above all where many bands cross near an edge, as in a supercell."}, "notes": ["Each mass is that of one parabolic band with as many holes and the same conductivity or Seebeck coefficient.", "The values without an axis are for grains of all orientations side by side. In so low a symmetry the axes are the conductivity's principal ones, which are found anew at each doping and temperature.", "While one sign of carrier conducts, the coefficient depends on how the relaxation time changes with energy, and not on its length. The second set of values has scattering in proportion to the density of states, which in doped crystals missed measurements by more, nearly always falling short, and sometimes had the wrong sign.", "Doping only moves the Fermi level in the static crystal's bands, which is crude at 10²¹ per cm³. Phonon drag and polarons are left out, and whether the crystal can be so doped or so heated isn't calculated.", "The remaining notes are on the crystal's structure and ground state.", "In a wide-gap oxide of Ti, V, Nb, Ta, Mo or W, the gap in r²SCAN is typically 0 to 15% below the measured edge of absorption, by our tests."], "caution": "Some of these results are doubtful; see the notes after them.", "structure": {"cell": {"a": 7.621, "b": 5.339, "c": 11.363, "beta": 104.45}, "sites": [["Y", "2e", 0, 0.182, 0.25], ["Y", "2f", 0.5, 0.2374, 0.25], ["Y", "4g", 0.2985, 0.3113, 0.9222], ["W", "4g", 0.221, 0.2469, 0.613], ["O", "4g", 0.0094, 0.1418, 0.8883], ["O", "4g", 0.1346, 0.3482, 0.4525], ["O", "4g", 0.2103, 0.4872, 0.2281], ["O", "4g", 0.2849, 0.037, 0.7712], ["O", "4g", 0.3516, 0.0208, 0.0702], ["O", "4g", 0.437, 0.4627, 0.6036]], "relaxed_in": "r²SCAN", "starting_structure": "a calculated one from the Materials Project"}, "values": {"net_doping_per_cm3": [1e+18, 1e+19, 1e+20, 1e+21], "seebeck_coefficient_microvolt_per_K": {"300 K": [737, 538, 342, 158], "600 K": [816, 618, 419, 224], "900 K": [855, 657, 459, 261]}, "seebeck_coefficient_with_scattering_by_density_of_states_microvolt_per_K": {"300 K": [674, 476, 279, 95], "600 K": [764, 565, 368, 175], "900 K": [816, 617, 419, 224]}, "seebeck_coefficient_by_axis_microvolt_per_K": {"best conducting": {"300 K": [742, 544, 349, 162], "600 K": [814, 616, 417, 220], "900 K": [866, 668, 469, 271]}, "second": {"300 K": [754, 556, 359, 177], "600 K": [831, 633, 434, 238], "900 K": [849, 650, 452, 254]}, "third": {"300 K": [704, 506, 306, 116], "600 K": [789, 591, 393, 203], "900 K": [845, 647, 449, 254]}}, "conductivity_over_relaxation_time_1e18_per_ohm_m_s": {"300 K": [0.0045, 0.045, 0.44, 3.9], "600 K": [0.0029, 0.029, 0.28, 2.6], "900 K": [0.0021, 0.021, 0.2, 1.9]}, "conductivity_over_relaxation_time_by_axis_1e18_per_ohm_m_s": {"best conducting": {"300 K": [0.0054, 0.054, 0.54, 5.0], "600 K": [0.0035, 0.035, 0.35, 3.3], "900 K": [0.0026, 0.026, 0.26, 2.5]}, "second": {"300 K": [0.0046, 0.046, 0.46, 4.3], "600 K": [0.0034, 0.034, 0.34, 3.2], "900 K": [0.0025, 0.025, 0.25, 2.3]}, "third": {"300 K": [0.0035, 0.035, 0.34, 2.4], "600 K": [0.0017, 0.017, 0.17, 1.4], "900 K": [0.0011, 0.011, 0.11, 1.0]}}, "fermi_level_below_the_valence_band_top_eV": {"300 K": [-0.16, -0.1, -0.04, 0.03], "600 K": [-0.39, -0.27, -0.15, -0.02], "900 K": [-0.63, -0.45, -0.28, -0.09]}, "conductivity_mass_in_electron_masses": {"300 K": [6.3, 6.3, 6.3, 7.2], "600 K": [9.8, 9.8, 9.9, 11], "900 K": [14, 14, 14, 15]}, "seebeck_mass_in_electron_masses": {"300 K": [6.6, 6.6, 6.6, 6.6], "600 K": [6.1, 6.1, 6.1, 5.9], "900 K": [5.5, 5.5, 5.5, 5.3]}, "highest_power_factor_over_relaxation_time_1e10_W_per_m_K2_s": {"300 K": 9.8, "600 K": 13, "900 K": 13}, "doping_at_that_power_factor_per_cm3": {"300 K": 9e+20, "600 K": 1e+21, "900 K": 1e+21}, "seebeck_coefficient_at_that_power_factor_microvolt_per_K": {"300 K": 166, "600 K": 224, "900 K": 261}, "gap_of_these_bands_eV": 3.71}, "ground_state": {"method": "r²SCAN", "program": "dft", "energy_above_hull_meV_per_atom": 0, "magnetic_order": "none"}, "notes_on_the_results": {"notes": ["The holes are so heavy that they may hop rather than move in bands, which the calculation assumes.", "The bands have a gap of 3.71 eV, against a gap of 3.76 eV without spin–orbit coupling.", "Within 0.3 eV of their top, the valence bands have maxima at the zone-boundary point k = (0.5, 0, 0) (one valley), at Γ (one valley, 0.06 eV lower), at Γ (one valley, 0.20 eV lower), at a point near k = (0.23, 0.11, −0.31) (2 valleys, 0.23 eV lower) and further off at other points. Here k is in the reciprocal axes of the conventional cell. Valleys with a barrier of under 15 meV between them count as one. Where two bands cross, the interpolation can make the crossing look like a valley.", "The sums count the calculated bands' states within 1.2 eV of the band edges, with BoltzTraP2's limit on the Fermi function's argument (fd._FD_XMAX) set to 60. For the second set, our script finds the mean squared velocity at each energy in bins of 0.005 meV, on up to eight randomly shifted k-meshes.", "BoltzTraP2 interpolated the bands from 253 k-points that symmetry leaves distinct, and misses further points near the edges by about 1 meV. The crystal's lattice planes lie up to 11.0 Å apart, so each k-point near a band edge was put on a line of 12 across the zone, at right angles to those planes. As a check, the sums were repeated with lines of half as many, and with a Fourier series that is smoother from one line to the next, each time with other random shifts. That changes the given tables of Seebeck coefficients and conductivities by 5% or less, with a coefficient's size taken as at least 86 μV/K and at most 500.", "The highest power factor is sought among the dopings of 10¹⁷ to 10²¹ per cm³ that give the coefficient the carriers' own sign, and leave the Fermi level within 0.5 eV of the gap. At 600 and 900 K it is still rising at one of those limits."]}, "run_times": {"this_property": ["r²SCAN+SOC single point with band energies, 4 runs (36 atoms, 18 k-points): from 50 s (bands at 33 k-points) to 3.6 min (bands at 92 k-points) on 16 vCPUs, summing to 9.3 min.", "BoltzTraP2, band interpolation and Boltzmann transport, 3 runs (36 atoms, 36 bands): from 42 s to 75 s (both of those: 253 irreducible k-points) on 4 vCPUs (AMD EPYC), summing to 2.7 min.", "BoltzTraP2, band interpolation and search for valleys (36 atoms, 36 bands, 74 irreducible k-points): 2 s on 4 vCPUs (Intel Xeon).", "Together these used 2.7 vCPU-hours."]}}